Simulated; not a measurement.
{"title": "Selective deposition: binding and first reactions of SiMe₃(NHSiMe₃) [hexamethyldisilazane] on bare W(110)", "notation": "A star marks what is bound to the surface. Me is methyl, NHSiMe₃ is trimethylsilylamido and hmds is bis(trimethylsilyl)amido.", "series": [{"series": "Selective deposition: SiMe₃(NHSiMe₃) [hexamethyldisilazane] on each surface", "what_changes": "the surface"}, {"series": "Selective deposition: each inhibitor on bare W(110)", "what_changes": "the inhibitor"}], "method": {"slab": "The slab was cut from the bulk crystal, with 4 atomic layers. The lowest 2 are held at the bulk's places. For this record DFT relaxed all but the 32 held atoms of the slab's 64 (W₆₄), in a periodic cell of 10.95 by 10.95 Å at 109° (1.13 nm²) that is 30 Å high.", "dft": "Plane-wave PAW DFT, with a cutoff of 510 eV (around which the plane waves fade out), a 3×3 mesh of k-points centred on Γ, Gaussian smearing of 0.2 eV and a dipole correction. Each gas is one molecule in a box, at the same cutoff. Structures were converged on r²SCAN+rVV10's own forces, to 0.03 eV/Å unless a doubt says otherwise, by our optimiser, in which a learned potential only chooses the next point. Each energy is then a single point with a search for lower electronic states, magnetic ones included. The values in optB88-vdW, rev-vdW-DF2 and RPBE are such single points on r²SCAN+rVV10's structures, and not those methods' own minima or saddles. RPBE has no dispersion term, so can put a state that dispersion binds, as it does a large adsorbed molecule, far too high.", "search_for_poses": "Poses of the whole molecule were proposed by the learned potential PET-MAD-S 1.6.0 and another learned potential, from 240 starts and by brief heating. DFT relaxed 6 of the lowest. The bound state is the lowest that stayed whole, of those and of the reactions' own starts, and a lower one may exist.", "search_for_reactions": "The sorts of reaction were chosen by rule, from the molecule's groups and the face's sites. Each was searched with the potential PET-MAD (PET-MAD-S 1.6, learned from r²SCAN without spin), with D3(BJ) added, from many docked starts at a few sites of each kind and from the lowest poses, by climbing from half-made bonds and by driving them. DFT followed the likeliest paths of the likeliest sorts, going by their tops and by how firmly their products are held. A product is its own path's, where one was joined, and a lower one may lie at another site. A saddle has a negative curvature in DFT, and was followed down on both sides. No barrier was searched for between the gas, the bound state and a path's own start. A lower path, or another reaction altogether, may exist.", "warnings": "The optimiser's points go through the program's interface for dynamics, which can warn of a trajectory's energy whenever the search jumps to an unrelated structure. A real change of electronic state at a given structure shows against its single point, and is then listed as a doubt.", "states": "All of these are r²SCAN+rVV10's, unless a key names another method. An atom's number is its place in the cell, and a bonded neighbour is any atom within about 1.3 times the sum of the covalent radii, which at a saddle can be a mere contact. Energies count from the surface before the step, with any arriving gas far away. An imaginary wavenumber is from DFT's curvature along a direction that the optimiser's model gave, so its size is a lower limit. Where a molecule has no bound empty level, its LUMO is a state of its box. A d band's centre is taken from 10 eV below the Fermi level to 5 eV above. The dipole is the whole cell's, and is positive where its positive end is on top. Lists of vibrations hold the other atoms still, and so can give a smaller imaginary one. Positions are those of the molecule and the atoms that hold it, with the vacuum along +z."}, "known_errors": ["This method's transition states missed our check against measurements: r²SCAN+rVV10 put 18 of 19, mostly of small molecules on silicon and metals, lower against the gas than experiments do, and was off by 0.38 eV on average (76% of their mean size, or 3.7 decades in a rate at 250 °C), and rev-vdW-DF2 by 0.30 eV (59%). A second check judged r²SCAN+rVV10's mean errors by pass marks that we fixed beforehand. Its measurements are mostly of small molecules, and its desorptions mostly of weakly bound ones, near 200 K. The 55 free-energy barriers to desorption from metals were 22% off, mostly too high, which passes, but is no better than guessing one value for all (rev-vdW-DF2 was 30% off, mostly too low, and misses). Without Au and Ag r²SCAN+rVV10's error is 32%, which would miss. The 31 on bare oxides and graphite were 18% off, which passes (rev-vdW-DF2 was 29% off, and misses). The 20 prefactors of desorption were 1.5 decades off, mostly too high, which only just passes, but is no better than guessing one value for all. The 16 free-energy barriers to a first reaction on metals were 26% off, mostly too low, which misses (rev-vdW-DF2 was 26% off, mostly too low, and misses). The 14 free-energy barriers to a layer's decomposition on metals were 51% off, mostly too high, which misses, and is no better than guessing one value for all (rev-vdW-DF2 was 50% off, and misses). The worst was four times too high, in a perfect layer that left its fragments no free site, and 3 more layers gave no value. The 10 chances that a precursor reacts at a collision were 4.2 decades off, too high in 8, which misses, and is no better than guessing one value for all (rev-vdW-DF2 was 4.0 decades off, too high in 8, and misses). About half of those references are our estimates from the dose that saturates a face, whereas the calculation is for its best site. The 12 chances that H₂ or CH₄ reacts at a collision with a metal were 1.6 decades off, too high in 12, which passes (rev-vdW-DF2 was 1.0 decades off, too high in 10, and passes). The 43 full layers' densities were 27% off, which misses. On metals the outcome was right for 42 of 43 molecules that react on heating, and 18 of 27 that leave whole, which misses. Another 5 of its slowest cases hadn't ended. No rate was checked for a precursor of Mo, Ru or Hf, on a native oxide, or for any precursor on a layer.", "In r²SCAN+rVV10, 39 bound states moved by 0.02 eV on average (1% of the binding), and by 0.2 eV at most. The tops of 34 fastest reactions moved by 0.11 eV (11% of the barrier): four were lower by 0.1 to 0.5 eV, and three were higher, the worst by 0.8 and 1.2 eV. Once a slower reaction's top fell by 0.5 eV, which made it the fastest. Both searches share their potentials and their rules for sites, so they can miss the same path.", "Outside the rates, energies are electronic ones, extrapolated to no smearing, with no zero-point, thermal or entropy terms and no spin–orbit coupling. They hold for this slab and coverage, and the slab's size wasn't varied for this case.", "The face is one ideal slab, without steps, defects or impurities other than any that its description names, and it carries one such molecule in each cell.", "These are calculated steps on ideal slabs, and no forecast of whether or where a film grows, even where the methods agree. A rule that we built on such steps called 22 of 50 published cases of selective deposition rightly (44%), where always saying “no selectivity” gets 25."], "binding": {"value": {"quantity": "adsorption energy, which is negative where it binds. With its sign turned it's the barrier to desorption, if none lies in the way of adsorption", "eV": {"r²SCAN+rVV10": -1.02, "optB88-vdW": -0.77, "rev-vdW-DF2": -0.74, "RPBE": 1.08}, "agreement": "The slab's 3 methods with dispersion agree on the sign, and span 0.28 eV, or 27% of r²SCAN+rVV10's value. RPBE, without dispersion, has the opposite sign to r²SCAN+rVV10."}, "relaxed_poses_above_the_lowest_in_r²SCAN+rVV10_eV": "0.00 (it reacted), 1.14, 1.14, 1.15, 1.24, 1.24. These are the relaxations' own energies, before any search for a lower magnetic state.", "held_by": "1 bond between its N and the face's W and 1 bond between its C and the face's W", "shortest_distances_Å": {"its N to the face's W": 2.59, "its C to the face's W": 2.65}, "its_most_stretched_bond": "Si–N, by 4%", "states": {"the surface alone": {"bonded_neighbours_Å": {"W49": "10 W at 2.68 to 3.16", "W64": "10 W at 2.68 to 3.16"}, "bader_charges_e": {"W49": -0.06, "W64": -0.06}, "work_function_eV": 4.99, "d_band_centres_from_the_fermi_level_eV": {"W49": -0.2, "W64": -0.2}, "dipole_e_Å": 0.06}, "the free molecule": {"bonded_neighbours_Å": {"Si65": "N82 1.73, C70 1.87, C74 1.87, C66 1.87", "N82": "H92 1.01, Si65 1.73, Si79 1.73", "H83": "C78 1.09"}, "bader_charges_e": {"Si65": 3.02, "N82": -1.99, "H83": -0.01}, "homo_lumo_gap_eV": {"r²SCAN+rVV10": 5.46}}, "the bound molecule": {"bonded_neighbours_Å": {"W49": "N82 2.59, 10 W at 2.75 to 3.20", "W64": "H83 2.16, 10 W at 2.71 to 3.17", "Si65": "N82 1.80, C70 1.86, C74 1.87, C66 1.87", "N82": "H92 1.03, Si65 1.80, Si79 1.80, W49 2.59", "H83": "C78 1.12, W64 2.16"}, "bader_charges_e": {"W49": 0.13, "W64": 0.05, "Si65": 2.99, "N82": -1.94, "H83": -0.03, "sum over the atoms from the gas": -0.12}, "work_function_eV": 3.48, "dipole_e_Å": 1.0}}, "vibrations": {"method": "r²SCAN+rVV10, harmonic, with imaginary wavenumbers written as negative", "moving_atoms": "C6H19NSi2", "zero_point_energy_less_the_reactants_eV": -0.02, "wavenumbers_per_cm": [3296, 3131, 3122, 3118, 3106, 3087, 3085, 3081, 3061, 3059, 3057, 3016, 3013, 3008, 2969, 2937, 2775, 2700, 2647, 1503, 1477, 1461, 1459, 1457, 1452, 1444, 1441, 1434, 1424, 1387, 1381, 1283, 1274, 1272, 1268, 1193, 1178, 1119, 898, 877, 863, 844, 831, 814, 801, 774, 758, 746, 730, 726, 712, 711, 692, 685, 679, 659, 645, 618, 560, 371, 354, 331, 318, 266, 253, 248, 230, 230, 219, 215, 205, 192, 186, 162, 150, 139, 108, 100, 78, 71, 66, 58, 52, 15]}, "positions_Å": "W49 3.64 5.17 12.78; W54 5.48 7.75 12.70; W64 1.82 2.57 12.69; Si65 4.59 6.30 16.34; C66 5.91 5.44 17.35; H67 6.62 4.95 16.67; H68 6.47 6.18 17.93; H69 5.52 4.69 18.04; C70 5.47 7.59 15.34; H71 6.25 7.12 14.70; H72 6.00 8.32 15.97; H73 4.73 8.19 14.76; C74 3.36 7.27 17.35; H75 2.83 6.72 18.12; H76 2.62 7.75 16.70; H77 3.91 8.08 17.84; C78 1.96 2.63 15.43; Si79 2.39 4.26 16.23; C80 2.89 3.78 17.98; C81 0.89 5.36 16.25; N82 3.75 5.05 15.36; H83 1.11 2.79 14.71; H84 1.54 1.91 16.14; H85 2.82 2.13 14.96; H86 3.68 3.03 17.96; H87 3.20 4.60 18.62; H88 2.02 3.31 18.45; H89 -0.02 4.74 16.24; H90 0.84 6.02 15.38; H91 0.84 6.00 17.14; H92 4.45 4.32 15.16"}, "reactions": [{"sort": "scission of one of its C–H bonds", "equation": "SiMe₃(NHSiMe₃) → C₆H₁₈NSi₂* + H*, by C–H scission", "reacting_bonds": {"where_the_path's_search_began": "at a C bonded to three H and one Si, over one W atom", "bonds_to_break": ["C78–H85"], "pairs_that_the_search_drew_together": ["H85–W61", "C78–W61"]}, "outcome": "One saddle was found on the path.", "values": [{"quantity": "barrier, from the bound molecule to the highest saddle", "eV": {"r²SCAN+rVV10": 0.24, "optB88-vdW": 0.38, "rev-vdW-DF2": 0.29, "RPBE": 0.56}, "agreement": "The slab's 3 methods with dispersion span 0.14 eV, or 58% of r²SCAN+rVV10's value."}, {"quantity": "energy of the highest saddle, from the reactants apart", "eV": {"r²SCAN+rVV10": -0.78, "optB88-vdW": -0.39, "rev-vdW-DF2": -0.45, "RPBE": 1.64}, "agreement": "The slab's 3 methods with dispersion agree on the sign, and span 0.39 eV, or 50% of r²SCAN+rVV10's value. RPBE, without dispersion, has the opposite sign to r²SCAN+rVV10."}, {"quantity": "reaction energy with all the products on the surface, from the reactants apart", "eV": {"r²SCAN+rVV10": -2.54, "optB88-vdW": -1.96, "rev-vdW-DF2": -2.07, "RPBE": 0.06}, "agreement": "The slab's 3 methods with dispersion agree on the sign, and span 0.58 eV, or 23% of r²SCAN+rVV10's value. RPBE, without dispersion, has the opposite sign to r²SCAN+rVV10."}], "states": [{"state": "the path's start", "is": "a minimum", "energy_eV": -0.93, "lengths_Å": {"C78–H85": 1.12, "H85–W61": 2.14, "C78–W61": 2.88}, "bonded_neighbours_Å": {"W61": "H85 2.14, 10 W at 2.69 to 3.21", "C78": "H83 1.09, H84 1.10, H85 1.12, Si79 1.86", "H85": "C78 1.12, W61 2.14"}, "bader_charges_e": {"W61": 0.01, "C78": -0.79, "H85": -0.05, "sum over the atoms from the gas": -0.12}, "work_function_eV": 3.43, "dipole_e_Å": 1.04, "other_bonds_since_the_reactants": "W49–N82 formed"}, {"state": "the saddle", "is": "a saddle", "energy_eV": -0.78, "lengths_Å": {"C78–H85": 1.32, "H85–W61": 1.88, "C78–W61": 2.47}, "imaginary_wavenumber_per_cm": 583, "bonded_neighbours_Å": {"W61": "H85 1.88, C78 2.47, 10 W at 2.71 to 3.23", "C78": "H84 1.10, H83 1.11, H85 1.32, Si79 1.88, W61 2.47", "H85": "C78 1.32, W61 1.88"}, "bader_charges_e": {"W61": 0.14, "C78": -0.99, "H85": -0.1, "sum over the atoms from the gas": -0.39}, "work_function_eV": 3.42, "dipole_e_Å": 1.04, "other_bonds_since_the_reactants": "W49–N82 formed"}, {"state": "the path's end", "is": "a minimum", "energy_eV": -2.54, "lengths_Å": {"C78–H85": 3.15, "H85–W61": 2.04, "C78–W61": 2.31}, "bonded_neighbours_Å": {"W61": "H85 2.04, C78 2.31, 10 W at 2.69 to 3.18", "C78": "H84 1.13, H83 1.17, Si79 1.90, W61 2.31, W62 2.32, W50 2.43", "H85": "W57 1.90, W61 2.04, W60 2.04"}, "bader_charges_e": {"W61": 0.31, "C78": -1.28, "H85": -0.5, "sum over the atoms from the gas": -1.15}, "work_function_eV": 3.51, "dipole_e_Å": 0.98, "other_bonds_since_the_reactants": "W49–N82, W50–C78, W50–H83, W57–H85, W60–H85 and W62–C78 formed"}], "vibrations_at_its_top": {"method": "r²SCAN+rVV10, harmonic, with imaginary wavenumbers written as negative", "moving_atoms": "C6H19NSi2", "zero_point_energy_less_the_reactants_eV": -0.15, "wavenumbers_per_cm": [3320, 3135, 3120, 3099, 3091, 3088, 3088, 3082, 3082, 3034, 3015, 3013, 3012, 3007, 2955, 2826, 2790, 2732, 1623, 1468, 1465, 1459, 1457, 1448, 1443, 1432, 1425, 1405, 1376, 1322, 1281, 1272, 1269, 1255, 1251, 1138, 1115, 1046, 876, 854, 834, 826, 805, 798, 779, 770, 751, 741, 735, 712, 698, 683, 679, 667, 652, 648, 643, 612, 559, 402, 366, 335, 316, 290, 268, 255, 238, 227, 224, 215, 188, 176, 166, 149, 133, 126, 115, 99, 93, 80, 61, 54, 30, -580]}, "positions_Å": {"the saddle": "W49 3.65 5.18 12.81; W61 0.93 5.14 12.69; Si65 4.86 4.49 16.11; C66 4.71 2.66 15.82; H67 4.03 2.41 14.97; H68 5.68 2.20 15.62; H69 4.27 2.15 16.68; C70 6.54 5.19 15.70; H71 7.02 4.83 14.77; H72 7.24 4.85 16.47; H73 6.56 6.29 15.70; C74 4.72 4.77 17.96; H75 3.79 4.40 18.40; H76 4.84 5.81 18.24; H77 5.54 4.21 18.42; C78 0.59 6.20 14.89; Si79 1.96 5.42 15.90; C80 1.48 3.69 16.41; C81 2.00 6.59 17.37; N82 3.60 5.39 15.18; H83 0.78 7.30 14.87; H84 -0.27 6.07 15.58; H85 -0.27 5.87 13.94; H86 1.67 2.95 15.63; H87 2.00 3.37 17.32; H88 0.41 3.67 16.62; H89 0.98 6.78 17.70; H90 2.41 7.56 17.06; H91 2.57 6.24 18.22; H92 3.94 6.36 15.13", "the path's end": "W49 3.70 5.11 12.81; W50 2.75 7.74 12.63; W57 -1.84 5.18 12.63; W60 -0.90 2.58 12.65; W61 0.95 5.17 12.69; W62 -0.05 7.76 12.66; Si65 4.72 4.42 16.25; C66 4.47 2.60 15.99; H67 3.92 2.36 15.07; H68 5.43 2.07 15.95; H69 3.88 2.16 16.80; C70 6.46 5.01 15.95; H71 6.90 4.67 14.99; H72 7.12 4.59 16.72; H73 6.56 6.10 15.99; C74 4.39 4.80 18.05; H75 3.40 4.47 18.39; H76 4.50 5.86 18.29; H77 5.13 4.25 18.64; C78 1.27 6.79 14.30; Si79 1.93 5.66 15.69; C80 1.12 4.05 16.16; C81 1.83 6.79 17.18; N82 3.62 5.38 15.19; H83 2.14 7.54 14.53; H84 0.41 7.35 14.77; H85 -0.56 4.28 13.72; H86 1.37 3.21 15.50; H87 1.41 3.79 17.18; H88 0.03 4.15 16.14; H89 0.79 7.11 17.30; H90 2.43 7.69 17.03; H91 2.14 6.32 18.11; H92 4.06 6.31 15.11"}}, {"sort": "a reaction in which its C–Si bond parts", "equation": "SiMe₃(NHSiMe₃) → Si₂C₅H₁₆N* + CH₃*", "reacting_bonds": {"where_the_path's_search_began": "as in a pose that reacted while it was relaxed", "bonds_to_break": ["C78–Si79"], "pairs_that_the_search_drew_together": ["C78–W59", "Si79–W58"]}, "outcome": "One saddle was found on the path. The product has a lower form, which a learned potential found and DFT relaxed, and the way to it wasn't calculated. The reaction energy is that form's.", "values": [{"quantity": "barrier, from the bound molecule to the highest saddle", "eV": {"r²SCAN+rVV10": 0.47, "optB88-vdW": 0.6, "rev-vdW-DF2": 0.5, "RPBE": 0.81}, "agreement": "The slab's 3 methods with dispersion span 0.13 eV, or 28% of r²SCAN+rVV10's value."}, {"quantity": "energy of the highest saddle, from the reactants apart", "eV": {"r²SCAN+rVV10": -0.56, "optB88-vdW": -0.17, "rev-vdW-DF2": -0.24, "RPBE": 1.89}, "agreement": "The slab's 3 methods with dispersion agree on the sign, and span 0.39 eV, or 70% of r²SCAN+rVV10's value. RPBE, without dispersion, has the opposite sign to r²SCAN+rVV10."}, {"quantity": "reaction energy with all the products on the surface, from the reactants apart", "eV": {"r²SCAN+rVV10": -2.32, "optB88-vdW": -1.63, "rev-vdW-DF2": -1.82, "RPBE": 0.4}, "agreement": "The slab's 3 methods with dispersion agree on the sign, and span 0.69 eV, or 30% of r²SCAN+rVV10's value. RPBE, without dispersion, has the opposite sign to r²SCAN+rVV10."}], "notes": ["Where two minima follow each other on the path, the saddle between them wasn't located. They can differ in conformation or in bonding."], "states": [{"state": "the saddle", "is": "a saddle", "energy_eV": -0.56, "lengths_Å": {"C78–Si79": 1.95, "C78–W59": 2.78, "Si79–W58": 2.99}, "imaginary_wavenumber_per_cm": 98, "bonded_neighbours_Å": {"W58": "H83 1.99, C78 2.48, 10 W at 2.68 to 3.20, Si79 2.99", "W59": "10 W at 2.68 to 3.20", "C78": "H85 1.10, H84 1.11, H83 1.18, Si79 1.95, W58 2.48", "Si79": "N82 1.85, C80 1.88, C81 1.90, C78 1.95, W58 2.99"}, "bader_charges_e": {"W58": 0.07, "W59": 0.01, "C78": -0.84, "Si79": 2.76, "sum over the atoms from the gas": -0.37}, "work_function_eV": 3.68, "dipole_e_Å": 0.88, "other_bonds_since_the_reactants": "W58–H83 and W62–N82 formed"}, {"state": "the settled product", "bonded_neighbours_Å": {"W58": "C78 2.37, Si79 2.63, 10 W at 2.73 to 3.20", "W59": "H84 2.06, C78 2.33, 10 W at 2.69 to 3.15", "C78": "H85 1.08, H83 1.15, H84 1.15, W59 2.33, W54 2.35, W58 2.37", "Si79": "N82 1.82, C81 1.91, C80 1.91, W58 2.63, W57 2.76"}, "bader_charges_e": {"W58": 0.27, "W59": 0.11, "C78": -0.63, "Si79": 1.88}, "work_function_eV": 3.51, "dipole_e_Å": 0.98}]}, {"sort": "scission of its Si–NHSiMe₃ bond", "equation": "SiMe₃(NHSiMe₃) → SiMe₃* + NHSiMe₃*", "reacting_bonds": {"where_the_product's_search_began": "with only the ligand brought to a W atom bonded to ten W", "bonds_to_break": ["Si65–N82"], "pairs_that_the_search_drew_together": ["N82–W49"]}, "outcome": "No path for this step was found, so the barrier is unknown. The search ended thus: “It reacted in another way first.” The product is the lowest that a separate search with the potential found, relaxed by DFT.", "doubts": ["Some of these results are doubtful; see the notes after them."], "values": [{"quantity": "reaction energy with all the products on the surface, from the reactants apart", "eV": {"r²SCAN+rVV10": -2.54, "optB88-vdW": -2.05, "rev-vdW-DF2": -2.14, "RPBE": 0.0}, "agreement": "The slab's 3 methods with dispersion agree on the sign, and span 0.49 eV, or 19% of r²SCAN+rVV10's value."}], "states": [{"state": "the surface after the step", "is": "a minimum", "energy_eV": -2.54, "lengths_Å": {"Si65–N82": 4.78, "N82–W49": 2.2}, "bonded_neighbours_Å": {"W49": "N82 2.20, 10 W at 2.72 to 3.21", "Si65": "C74 1.90, C70 1.91, C66 1.92, W53 2.62, W56 2.75, W57 2.76", "N82": "H92 1.02, Si79 1.79, W50 2.18, W49 2.20"}, "bader_charges_e": {"W49": 0.26, "Si65": 1.84, "N82": -1.69, "sum over the atoms from the gas": -0.96}, "work_function_eV": 3.71, "dipole_e_Å": 0.86, "other_bonds_since_the_reactants": "W50–N82, W53–Si65, W56–Si65, W56–C66, W56–H67, W57–Si65, W57–C70 and W57–H71 formed"}], "notes_on_the_results": {"doubts": ["In the surface after the step the molecule comes within 2.3 Å of its periodic image, so the values are those of a crowded layer."]}}, {"sort": "scission of its N–H bond", "equation": "SiMe₃(NHSiMe₃) → hmds* + H*, by N–H scission", "reacting_bonds": {"where_the_path's_search_began": "with the molecule's H brought to a W atom bonded to ten W, and its N to a W atom bonded to ten W", "bonds_to_break": ["N82–H92"], "pairs_that_the_search_drew_together": ["H92–W52", "N82–W49"]}, "outcome": "One saddle was found on the path. The product has a lower form, which a learned potential found and DFT relaxed, and the way to it wasn't calculated. The reaction energy is that form's.", "values": [{"quantity": "barrier, from the bound molecule to the highest saddle", "eV": {"r²SCAN+rVV10": 0.7, "optB88-vdW": 0.73, "rev-vdW-DF2": 0.67, "RPBE": 0.85}, "agreement": "The slab's 3 methods with dispersion span 0.06 eV, or 9% of r²SCAN+rVV10's value."}, {"quantity": "energy of the highest saddle, from the reactants apart", "eV": {"r²SCAN+rVV10": -0.32, "optB88-vdW": -0.03, "rev-vdW-DF2": -0.07, "RPBE": 1.92}, "agreement": "The slab's 3 methods with dispersion agree on the sign, and span 0.29 eV, or 91% of r²SCAN+rVV10's value. RPBE, without dispersion, has the opposite sign to r²SCAN+rVV10."}, {"quantity": "reaction energy with all the products on the surface, from the reactants apart", "eV": {"r²SCAN+rVV10": -1.72, "optB88-vdW": -1.27, "rev-vdW-DF2": -1.3, "RPBE": 0.81}, "agreement": "The slab's 3 methods with dispersion agree on the sign, and span 0.45 eV, or 26% of r²SCAN+rVV10's value. RPBE, without dispersion, has the opposite sign to r²SCAN+rVV10."}], "states": [{"state": "the saddle", "is": "a saddle", "energy_eV": -0.32, "lengths_Å": {"N82–H92": 1.42, "H92–W52": 2.2, "N82–W49": 2.28}, "imaginary_wavenumber_per_cm": 1381, "bonded_neighbours_Å": {"W49": "H92 1.94, N82 2.28, 10 W at 2.74 to 3.23", "W52": "10 W at 2.66 to 3.17", "N82": "Si79 1.77, Si65 1.77, W49 2.28", "H92": "W49 1.94"}, "bader_charges_e": {"W49": 0.31, "W52": 0.02, "N82": -2.0, "H92": -0.01, "sum over the atoms from the gas": -0.56}, "work_function_eV": 3.75, "dipole_e_Å": 0.83, "other_bonds_since_the_reactants": "W54–C70, W54–H71, W64–C78 and W64–H83 formed"}, {"state": "the settled product", "bonded_neighbours_Å": {"W49": "N82 2.01, 10 W at 2.74 to 3.32", "W52": "H92 2.04, 10 W at 2.66 to 3.19", "N82": "Si65 1.76, Si79 1.76, W49 2.01", "H92": "W64 1.92, W63 2.03, W52 2.04"}, "bader_charges_e": {"W49": 0.47, "W52": 0.08, "N82": -2.09, "H92": -0.5}, "work_function_eV": 3.75, "dipole_e_Å": 0.83}]}], "rates": {"about": "Rates are by transition-state theory, from each named method's energies on r²SCAN+rVV10's structures, with a value for each temperature. The spread is the range of the methods' logarithms. rev-vdW-DF2 and optB88-vdW are close kin, so their agreement shows little. Gases are ideal, with their translation, rigid rotation, symmetry number and spin. Calculated vibrations are r²SCAN+rVV10's harmonic ones, of the whole molecule and of the surface's light atoms that it engages. A small imaginary one counts as real, and any under 50 cm⁻¹ is raised to that. Estimated vibrations come from a rule of ours, which turns a gas's rigid motions into soft vibrations and is fitted to calculated ones, so their prefactors are only typical ones. On 919 calculated states, most of them outside that fit, it misses the free energy's thermal part by 12% on average (about 13-fold in a rate at 280 °C), and by far more with bulky ligands, so it's shifted to match a like calculated state where there is one. Every site is taken to cover 0.2 nm², to match the calculated one, to ignore its neighbours and to trap each molecule that strikes it while it's empty. Desorption follows from that by detailed balance. “At once” marks a constant over kT/h, about 10¹³ s⁻¹, where this theory fails and no spread is given. A reaction's rate is how fast an unreacted site is converted for good, if that were its only reaction. A product can fall back until its by-product leaves, or until a further step uses it up, which is assumed to take a second. Only the time that a site spends unreacted is counted, so a rate can exceed that step's. An H atom that splits off an arriving molecule on a metal is assumed not to return. The rate includes the wait for a molecule, so it can't exceed the collisions, and methods that all reach that limit may still differ on the barrier. Tunnelling, other conformers and a weakly bound molecule's free gliding are left out, so the spread isn't the whole error. These are single steps on an ideal face, and not rates of growth.", "celsius": [150, 250, 350, 450], "gas_pressure_Pa": 10, "log10_collisions_with_a_site_per_second": [4.3, 4.3, 4.2, 4.2], "the_whole_molecule": {"vibrations": "calculated", "entropy_of_adsorption_J_per_mol_K_at_250_C_and_1_bar": -220, "desorption": {"log10_prefactor_per_second_at_250_C": 19.5, "arrhenius_activation_energy_eV_at_250_C": {"r²SCAN+rVV10": 1.0, "rev-vdW-DF2": 0.72, "optB88-vdW": 0.75}, "log10_rate_constant_per_second": {"r²SCAN+rVV10": [7.5, 9.8, 11.4, 12.5], "rev-vdW-DF2": [10.9, 12.6, "at once", "at once"], "optB88-vdW": [10.6, 12.3, "at once", "at once"], "spread": [3.4, 2.8, null, null]}}, "log10_share_of_sites_taken_if_it_did_not_react": {"r²SCAN+rVV10": [-3.2, -5.6, -7.2, -8.3], "rev-vdW-DF2": [-6.6, -8.3, -9.5, -10.3], "optB88-vdW": [-6.3, -8.1, -9.2, -10.1], "spread": [3.4, 2.7, 2.3, 2.0]}}, "reactions": [{"equation": "SiMe₃(NHSiMe₃) → C₆H₁₈NSi₂* + H*, by C–H scission", "note": "By r²SCAN+rVV10 at 450 °C its H could return within a second, so its rate holds only if that H is carried off.", "vibrations": "calculated", "over_its_transition_state_from_the_bound_molecule": {"log10_prefactor_per_second_at_250_C": 12.4, "arrhenius_activation_energy_eV_at_250_C": {"r²SCAN+rVV10": 0.13, "rev-vdW-DF2": 0.18, "optB88-vdW": 0.27}, "log10_rate_constant_per_second": {"r²SCAN+rVV10": [10.9, 11.2, 11.4, 11.6], "rev-vdW-DF2": [10.3, 10.7, 11.0, 11.2], "optB88-vdW": [9.2, 9.9, 10.3, 10.6], "spread": [1.7, 1.3, 1.1, 1.0]}}, "log10_reverse_rate_constant_per_second": {"r²SCAN+rVV10": [-8.0, -3.9, -1.1, 0.9], "rev-vdW-DF2": [-6.4, -2.6, 0.0, 1.8], "optB88-vdW": [-5.8, -2.1, 0.4, 2.2], "spread": [2.2, 1.8, 1.5, 1.3]}, "log10_chance_that_a_colliding_molecule_reacts_before_it_leaves": {"r²SCAN+rVV10": [0.0, 0.0, -0.3, -1.0], "rev-vdW-DF2": [-0.7, -1.9, -2.7, -3.3], "optB88-vdW": [-1.4, -2.5, -3.2, -3.7], "spread": [1.4, 2.5, 2.9, 2.7]}, "log10_rate_per_site_per_second_if_it_were_the_only_reaction": {"r²SCAN+rVV10": [4.3, 4.2, 3.9, 3.2], "rev-vdW-DF2": [3.6, 2.4, 1.5, 0.9], "optB88-vdW": [2.9, 1.8, 1.0, 0.5], "spread": [1.4, 2.4, 2.9, 2.7]}}, {"equation": "SiMe₃(NHSiMe₃) → Si₂C₅H₁₆N* + CH₃*", "note": "By r²SCAN+rVV10 at 450 °C its product mostly falls back, so its rate rests on the assumed further step, and would be higher if that is quicker, as when its parts move apart on the metal or one of them desorbs.", "vibrations": "calculated and estimated", "over_its_transition_state_from_the_bound_molecule": {"log10_prefactor_per_second_at_250_C": 12.1, "log10_rate_constant_per_second": {"r²SCAN+rVV10": [7.1, 8.0, 8.7, 9.1], "rev-vdW-DF2": [6.6, 7.7, 8.4, 8.9], "optB88-vdW": [5.5, 6.7, 7.6, 8.2], "spread": [1.6, 1.3, 1.1, 0.9]}}, "log10_rate_per_site_per_second_if_it_were_the_only_reaction": {"r²SCAN+rVV10": [3.7, 2.4, 1.5, 0.4], "rev-vdW-DF2": [0.0, -0.6, -1.3, -2.9], "optB88-vdW": [-0.8, -1.3, -2.4, -4.2], "spread": [4.5, 3.7, 3.9, 4.6]}}, {"equation": "SiMe₃(NHSiMe₃) → SiMe₃* + NHSiMe₃*", "note": "No path was found, so it has no rate."}, {"equation": "SiMe₃(NHSiMe₃) → hmds* + H*, by N–H scission", "note": "By r²SCAN+rVV10 at 350 °C its H could return within a second, so its rate holds only if that H is carried off.", "vibrations": "calculated and estimated", "over_its_transition_state_from_the_bound_molecule": {"log10_prefactor_per_second_at_250_C": 12.4, "log10_rate_constant_per_second": {"r²SCAN+rVV10": [5.4, 6.8, 7.7, 8.3], "rev-vdW-DF2": [5.8, 7.1, 8.0, 8.6], "optB88-vdW": [5.0, 6.4, 7.4, 8.1], "spread": [0.8, 0.7, 0.6, 0.5]}}, "log10_rate_per_site_per_second_if_it_were_the_only_reaction": {"r²SCAN+rVV10": [2.2, 1.2, 0.5, 0.1], "rev-vdW-DF2": [-0.8, -1.2, -1.5, -1.7], "optB88-vdW": [-1.3, -1.6, -1.8, -2.0], "spread": [3.5, 2.8, 2.3, 2.1]}}]}, "run_times": ["placing of the adsorbate's starts, by geometry alone: 5 s on 4 vCPUs (Intel Xeon).", "relaxations with a learned potential, and not DFT, 2 runs (92 atoms): 4 to 37 s each on one shared H100.", "anneals by molecular dynamics, and relaxations with a learned potential, and not DFT, 5 runs (92 atoms): 42 to 69 s each on one shared H100.", "search for poses with the learned potential PET-MAD-S 1.6.0 and D3 (92 atoms): 876 s on 16 vCPUs (Intel Xeon).", "r²SCAN+rVV10 relaxation, with the learned potential PET-MAD choosing the steps, 12 runs (64 to 92 atoms): 95 to 811 s each on 16 vCPUs (AMD EPYC).", "r²SCAN+rVV10 single point, with a search for lower electronic states, 18 runs (64 to 92 atoms): 546 to 1,243 s each on 16 vCPUs (AMD EPYC, Intel Xeon).", "r²SCAN+rVV10 relaxation of a molecule in the DFT code, with the learned potential PET-MAD choosing the steps (28 atoms): 35 s on 8 vCPUs (AMD EPYC).", "r²SCAN+rVV10 single point of a molecule in the DFT code, with a search for lower electronic states (28 atoms): 40 s on 8 vCPUs (AMD EPYC).", "search for the step's paths with the learned potential PET-MAD and D3(BJ), 3 runs (92 atoms): 727 to 6,645 s each on 16 vCPUs (AMD EPYC, Intel Xeon).", "r²SCAN+rVV10 search for saddles and their ends in the DFT code, with the learned potential PET-MAD choosing the steps, 4 runs (92 atoms): 3,321 to 21,518 s each on 16 vCPUs (AMD EPYC).", "rev-vdW-DF2 single point of a molecule in the DFT code, with a search for lower electronic states (28 atoms): 45 s on 8 vCPUs (AMD EPYC).", "optB88-vdW single point of a molecule in the DFT code, with a search for lower electronic states (28 atoms): 39 s on 8 vCPUs (AMD EPYC).", "RPBE single point of a molecule in the DFT code, with a search for lower electronic states (28 atoms): 19 s on 8 vCPUs (AMD EPYC).", "rev-vdW-DF2 single point, with a search for lower electronic states, 5 runs (64 to 92 atoms): 276 to 500 s each on 16 vCPUs (AMD EPYC).", "optB88-vdW single point, with a search for lower electronic states, 5 runs (64 to 92 atoms): 333 to 556 s each on 16 vCPUs (AMD EPYC).", "RPBE single point, with a search for lower electronic states, 5 runs (64 to 92 atoms): 356 to 564 s each on 16 vCPUs (AMD EPYC).", "rev-vdW-DF2 single points on 3 structures in the DFT code, with a search for lower electronic states, 3 runs (92 atoms): 939 to 1,624 s each on 16 vCPUs (AMD EPYC).", "optB88-vdW single points on 3 structures in the DFT code, with a search for lower electronic states, 3 runs (92 atoms): 1,001 to 1,339 s each on 16 vCPUs (AMD EPYC).", "RPBE single points on 3 structures in the DFT code, with a search for lower electronic states, 3 runs (92 atoms): 1,156 to 1,481 s each on 16 vCPUs (AMD EPYC).", "search for the lowest product with the learned potential PET-MAD and D3(BJ) (92 atoms): 310 s on 16 vCPUs (AMD EPYC).", "r²SCAN+rVV10 search near a path's top in the DFT code, with the learned potential PET-MAD choosing the steps (92 atoms): 2,887 s on 16 vCPUs (AMD EPYC).", "r²SCAN+rVV10 force constants by finite differences in the DFT code, 8 runs (92 atoms): 5,730 to 11,324 s each on 16 vCPUs (AMD EPYC, Intel Xeon).", "r²SCAN+rVV10 force constants by finite differences in the DFT code (28 atoms): 1,255 s on 8 vCPUs (AMD EPYC)."]}